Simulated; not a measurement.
{"formula": "Ti2Nb3Zn2", "space_group": "C2/m", "property": "magnetic ground state among collinear orders", "method": {"name": "r²SCAN", "program": "dft", "known_error": "On metals with no moment on V to Ni or in an f shell in our tests, it told rightly whether a magnet has a net moment or is an antiferromagnet in 4 of 7, gave moments to 7 of 18 that have no magnetic order, and made weak magnets' moments several times too large. Its competing phases and elements may have used any of our builds. Put on one zero, their energies agreed within 0.13 meV per atom in nine of ten, but about one magnetic run in fifty ended in another state."}, "notes": ["The moments are spins alone, and a site's is that within a sphere whose radius is about 0.4 of its atom's shortest bond.", "A label such as Nb1 counts that element's sites, in the structure's order.", "r²SCAN can give a metal moments that are too large, or that the real one lacks, and can choose the wrong order."], "caution": "Some of these results are doubtful; see the notes after them.", "structure": {"cell": {"a": 18.488, "b": 4.462, "c": 2.828, "beta": 89.37}, "sites": [["Ti", "4i", 0.1539, 0, 0.5559], ["Nb", "2a", 0, 0, 0], ["Nb", "4i", 0.4257, 0, 0.7], ["Zn", "4i", 0.2871, 0, 0.0259]], "relaxed_in": "r²SCAN", "starting_structure": "a calculated one from the Alexandria database"}, "values": {"magnetic_order": "ferromagnetic", "kind_of_order_is_decided_in_this_method": false, "net_moment_μB_per_formula_unit": 2.04, "magnetisation_T": 0.2, "site_moments_μB": {"Ti": 0.7, "Nb1": -0.11, "Nb2": 0.12}, "spin_polarisation_at_fermi_level_percent": -5, "list_of_orders": [{"order": "parallel spins", "energy_meV_per_magnetic_atom": 0}, {"order": "spins opposed in all of the Ti–Ti pairs at 4.21 Å and none at 5.70 Å", "energy_meV_per_magnetic_atom": 0.9}, {"order": "spins opposed in none of the Ti–Ti pairs at 4.21 Å and all at 5.70 Å", "energy_meV_per_magnetic_atom": 9.9}, {"order": "spins opposed in half of the Ti–Ti pairs at 4.21 Å and all at 5.70 Å (no moment on Nb)", "energy_meV_per_magnetic_atom": 11.3}]}, "ground_state": {"method": "r²SCAN", "program": "dft", "energy_above_hull_meV_per_atom": 70}, "notes_on_the_results": {"notes": ["By their coarse meshes of k-points, the list's energies can be several meV off.", "The polarisation is averaged over about 0.1 eV, and is negative since it favours the minority spin.", "The magnetic order is undecided, since the lowest states are too close to rank with confidence. One of them has opposed spins and no net moment, and the values are for another.", "This is the lowest state found from 15 collinear starts. The list's distances and energies, per Ti, are from rougher runs with fewer k-points, on the structure relaxed from parallel spins. With the full k-points, and relaxed only where that promised a gain, the best other state lies 2.2 meV per Ti higher. The list leaves out further states, from +13.0 up."]}}